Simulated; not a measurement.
{"film": "amorphous In–Ga–Zn oxide (In:Ga:Zn = 1:2:1)", "defect": "one added H", "method": "Plane-wave PAW DFT in VASP 6.6.1, with the potentials In_d, Ga_d_GW, Zn, O and H, at 450 eV, in a periodic amorphous cell of about 72 metal atoms, made self-consistent at the one k-point (¼, ¼, ¼). Each run begins with a rough one in PBEsol, which in a charged cell gives a BRMIX warning, as it starts from neutral atoms. Every run is a single point at a structure that r²SCAN relaxed in our DFT code, in a cell that a learned potential had quenched. A defect's structure is a minimum from a search about one site. It needn't be the lowest there, nor its charge the stable one. The cell has one defect for about 100 O, and a uniform background cancels any charge. Its O are matched to the perfect film's by the least movement, which also names any vacant site, and a distance from the defect is from the nearest of that site and its H. r²SCAN and LAK are meta-GGAs, and HSE06 is a screened hybrid. A quadrupole coupling, as NMR sees it, is C_Q = eQV_zz/h, where V_zz is the largest principal value in size of the electric field gradient at the nucleus, with the atoms at rest and no spin. η is that tensor's asymmetry, from 0 to 1, and near 1 the sign of C_Q means little. Q is 2.85783 for ²H, −25.58 for ¹⁷O, 772 for ¹¹⁵In, 107 for ⁷¹Ga and 122 for ⁶⁷Zn, in mb (Pyykkö, Mol. Phys. 116, 1328, 2018), the last good to 8%. The cores are frozen, so their polarisation is left out. The atoms described are any H, any hydroxyl's O, the nearest metal to any H on metal and, where electrons are trapped, the nearby metal or pair of metals whose spheres gain most s electrons in r²SCAN. Beside an H, those must also match the metals that hold the electrons in our DFT code. If that leaves no O or no metal, the most changed one is added, which is that within 4 Å whose 1s level the defect moves most, up or down. In, Ga and Zn count as bonded to O within 2.65, 2.35 and 2.5 Å, and to H within 2.45, 2.2 and 2.25, and H to O within 1.3.", "film's_making": "The film is modelled by 8 cubic, periodic and stoichiometric cells of 171 atoms, with no surface and no hydrogen of their own. A learned potential cooled each from a melt, at 10 K/ps from 1,900 to 700 K, at no pressure. r²SCAN relaxed the cells to zero pressure, though a cube keeps a shear stress of about 1 GPa, and aged them: it put a vacancy (neutral, and +2) or a proton at each O, or a hydride beside each metal atom, relaxed, undid that and relaxed again, and kept any form that was over 0.04 eV lower with no O–O or metal–metal bond. A wider search can still find lower ones. A sputtered or ALD film isn't made so, and its structure may differ.", "known_errors": "Against PySCF's r²SCAN with all electrons in 11 small molecules, the gradients at In, Ga and Zn were on average 10 to 12% too small with the usual potentials, and 2 to 4% with semicore ones, which free the next s and p shells. With either they were about 4% too small at O, and 3% too large at H. In four cells of amorphous InGaZnO₄, semicore potentials raised In's by 10%, Ga's by 9% and Zn's by 4%. No value here is corrected for that. In five defects' cells with the usual potentials, a cutoff of 600 eV or four k-points moved an element's in r²SCAN by under 1% on average. No larger cell was tried, and no second code has repeated a film.", "lab_check": "Against seven measured couplings of Zn, Ga and O in crystalline oxides and hydroxides, r²SCAN's median miss was 20%, which misses our bar of 15%, LAK's 20% and HSE06's 18%. r²SCAN's were 20 to 26% too small at three Ga, 43% at the one Zn, and up to 17% too large at three O. With semicore potentials, which we tried afterwards, its median miss was 18%. We found none at In or H, or in a film.", "series": "Quadrupole couplings: added H atoms in amorphous In–Ga–Zn oxide (In:Ga:Zn = 1:2:1)", "cell": {"name": "cell 1, site 132", "atoms_with_no_defect": "In18 Ga36 Zn18 O99", "side_Å": 12.86, "film's_density_g/cm³": 5.66}, "charge": "−1", "hydrogen_is": "a hydroxyl", "atoms_within_4_Å_of_the_defect_or_described_below,_by_their_numbers_in_this_cell,_xyz_in_Å": "H 171: 0.00 0.00 0.00; O 74: -0.47 0.85 0.07; O 159: 0.99 -1.53 0.88; Ga 38: 0.76 2.22 0.59; Zn 60: 0.73 -0.15 2.36; Zn 63: -2.41 0.37 -0.45; In 5: 2.11 -0.08 -1.48; O 75: 2.43 1.26 0.18; Ga 20: -0.69 -2.29 1.36; O 132: -2.20 -1.77 0.41; Zn 57: -0.27 -0.01 -2.88; O 90: -1.97 -0.55 -2.14; O 100: -0.83 -1.18 2.79; O 119: 0.95 1.83 2.42; O 153: 2.97 -1.92 -0.97; Ga 28: 2.56 -2.58 0.68; O 96: -0.79 3.54 0.80; In 4: -2.18 -2.68 -1.49; O 140: 1.22 3.55 -0.72; O 86: -2.22 1.83 2.70; O 88: -3.21 2.31 -0.23", "about_this_form": ["Its H is bonded as at charge +1, and metals nearby trap the two further electrons. Except in Ga-rich films with no In, such forms nearly always lie over their site's form at +1 in HSE06, even with the Fermi level at the conduction edge."], "nuclei": [{"nucleus": "²H of atom 171", "is": "a hydroxyl's H", "neighbours_(and_how_many_O_each_metal_has)": "nearest O at 0.971 and 2.02 Å; its O has Ga at 1.92 Å (5 O), Zn at 2.07 Å (5 O)", "C_Q_MHz": {"r²SCAN": 0.273, "LAK": 0.272, "HSE06": 0.275}, "η": {"r²SCAN": 0.08, "LAK": 0.08, "HSE06": 0.08}}, {"nucleus": "¹⁷O of atom 74", "is": "a hydroxyl's O", "neighbours_(and_how_many_O_each_metal_has)": "Ga at 1.92 Å (5 O), Zn at 2.07 Å (5 O); H at 0.971 Å", "from_the_defect_Å": 0.97, "in_the_perfect_film": "Ga at 1.87 Å (5 O), Zn at 2.02 Å (5 O), In at 2.20 Å (5 O)", "moved_from_there_Å": 0.4, "in_the_perfect_film_in_r²SCAN": {"C_Q_MHz": 4.52, "η": 0.33}, "C_Q_MHz": {"r²SCAN": 6.94, "LAK": 6.85, "HSE06": 7.09}, "η": {"r²SCAN": 0.81, "LAK": 0.91, "HSE06": 0.78}}, {"nucleus": "¹¹⁵In of atom 5", "is": "a metal with a share of the trapped electrons", "neighbours": "O at 2.10, 2.16 and 2.35 Å; nearest metal Zn at 2.76 Å", "from_the_defect_Å": 2.58, "in_the_perfect_film": "O at 2.08, 2.09, 2.10, 2.20 and 2.28 Å; nearest metal Ga at 3.02 Å", "moved_from_there_Å": 0.78, "s_electrons_gained_in_r²SCAN": 0.26, "in_the_perfect_film_in_r²SCAN": {"C_Q_MHz": 224, "η": 0.54}, "C_Q_MHz": {"r²SCAN": 408, "LAK": 411, "HSE06": 425}, "η": {"r²SCAN": 0.79, "LAK": 0.84, "HSE06": 0.82}}], "other_atoms_within_4_Å": {"columns": "the atom (and its neighbours), its distance from the defect in Å, C_Q in MHz in the perfect film in r²SCAN, the same here in r²SCAN, LAK and HSE06, and η here in r²SCAN", "rows": ["O 159 (Ga2Zn, was InGa2Zn) 2.02 2.20 3.50 3.31 3.61 0.77", "Ga 38 (5 O) 2.42 8.8 -12.3 -12.5 -12.6 0.76", "Zn 60 (4 O) 2.47 -21.7 -20.0 -20.3 -20.8 0.22", "Zn 63 (5 O) 2.48 -19.2 -22.1 -22.4 -22.9 0.92", "O 75 (InGa2) 2.74 4.83 4.59 4.31 4.78 0.83", "Ga 20 (4 O) 2.75 29.6 26.9 26.9 27.5 0.80", "O 132 (InGa2Zn) 2.85 3.70 3.66 3.48 3.80 0.92", "Zn 57 (3 O, was 4 O) 2.89 28.9 17.8 17.7 17.8 0.82", "O 90 (InZn3) 2.96 1.30 1.03 0.92 1.03 0.63", "O 100 (GaZn2) 3.15 5.05 5.12 4.84 5.28 0.14", "O 119 (InGaZn2) 3.18 -1.76 -1.67 -1.56 -1.82 0.21", "O 153 (In2Ga) 3.67 5.21 5.41 4.95 5.67 0.26", "Ga 28 (4 O) 3.70 22.6 -16.1 -16.0 -16.5 0.64", "O 96 (Ga3) 3.71 5.09 5.22 4.85 5.39 0.28", "In 4 (5 O) 3.76 -208 -215 -213 -226 0.65", "O 140 (Ga3) 3.82 5.29 5.21 4.76 5.46 0.34", "O 86 (Ga2Zn) 3.95 5.17 5.44 5.08 5.64 0.46", "O 88 (InGa2Zn) 3.96 -2.25 -2.21 -2.13 -2.28 0.42"]}, "run_times": ["r²SCAN ground state, with core levels and field gradients, in VASP, 2 runs (171 to 172 atoms): 496 to 694 s each on 16 vCPUs (AMD EPYC).", "LAK ground state, with core levels and field gradients, in VASP (172 atoms): 828 s on 16 vCPUs (AMD EPYC).", "HSE06 ground state, with core levels and field gradients, in VASP (172 atoms): 2,955 s on 16 vCPUs (Intel Xeon)."]}